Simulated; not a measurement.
{"formula": "YCrSi2", "space_group": "Cmcm", "property": "relaxed structure and formation energy", "method": {"name": "r²SCAN", "program": "dft", "known_error": "On magnetic metals in our tests, it missed measured formation enthalpies by 0.08 eV per atom and volumes by 2% on average. Its competing phases and elements may have used any of our builds. Put on one zero, their energies agreed within 0.13 meV per atom in nine of ten, but about one magnetic run in fifty ended in another state."}, "notes": ["The hull is built from a list of measured and predicted phases of these elements, in the same method. Most of those were relaxed by a learned potential and then loosely by DFT, which in a few left the potential's cell as it was.", "In our tests the cohesive energies of 22 transition metals missed by 0.4 eV per atom on average, and a compound carries its elements' errors in proportion.", "The states at the Fermi level are averaged over about 0.1 eV.", "A label such as Si1 counts that element's sites, in the structure's order.", "Our list of phases has no other structure of this formula, so none was compared.", "r²SCAN puts the magnetic metals Cr, Fe and Co too low in energy beside many of their compounds, so one that has been made can seem unstable, most of all where that element is among its competing phases. In our tests, the formation energies of CoSb, Co₂P, Zr₂Co, HfCo₂, FeGe, FeSi and Cr₃Si lay about 0.1 to 0.2 eV per atom above measured ones, but those of Pt's alloys with Cr or Fe (CrPt₃, FePt, FePt₃ and Fe₃Pt) lay about as far below.", "r²SCAN can give a metal moments that are too large, or that the real one lacks, and can choose the wrong order."], "caution": "Some of these results are doubtful; see the notes after them.", "structure": {"cell": {"a": 4.013, "b": 17.446, "c": 4.049}, "sites": [["Y", "4c", 0, 0.0984, 0.25], ["Cr", "4c", 0, 0.7491, 0.25], ["Si", "4c", 0, 0.3322, 0.25], ["Si", "4c", 0, 0.4673, 0.25]], "relaxed_in": "r²SCAN", "before_relaxation": {"source": "a guess, made by putting other elements into a known structure and scaling its cell", "space_group": "Cmcm", "cell": {"a": 4.149, "b": 17.057, "c": 4.028}, "sites": [["Y", "4c", 0, 0.1086, 0.25], ["Cr", "4c", 0, 0.7498, 0.25], ["Si", "4c", 0, 0.3081, 0.25], ["Si", "4c", 0, 0.4624, 0.25]]}}, "values": {"formation_energy_eV_per_atom": -0.577, "energy_above_hull_meV_per_atom": 27, "cohesive_energy_eV_per_atom": 4.81, "band_gap_eV": 0.0, "states_at_fermi_level_per_eV_per_atom": 0.28, "unenhanced_sommerfeld_coefficient_mJ_per_K2_per_mol_of_atoms": 0.66, "density_g_per_cm3": 4.62, "volume_Å3_per_atom": 17.72, "magnetic_order": "antiferromagnetic", "kind_of_order_is_decided_in_this_method": true, "net_moment_μB_per_formula_unit": 0.0, "dimensions_of_bonding": 3, "is_polar": false, "nearest_neighbours_Å": {"Si–Si": 2.32, "Cr–Si": 2.47, "Y–Si": 3.04}, "neighbours": {"Y": "10 Si (2 at 3.04, 4 at 3.07 and 4 at 3.10 Å) and 4 Cr (2 at 3.31 and 2 at 3.34 Å)", "Cr": "4 Si (2 at 2.47 and 2 at 2.48 Å), 4 Cr at 2.85 Å and 4 Y (2 at 3.31 and 2 at 3.34 Å)", "Si1": "1 Si at 2.36 Å, 4 Cr (2 at 2.47 and 2 at 2.48 Å) and 4 Y at 3.10 Å", "Si2": "3 Si (2 at 2.32 and 1 at 2.36 Å) and 6 Y (2 at 3.04 and 4 at 3.07 Å)"}, "shortest_distances_of_other_pairs_Å": {"Y–Y": 3.99}, "lowest_mixture_of_other_formulas": [{"formula": "YCr2Si2", "space_group": "I4/mmm", "share_of_atoms": 0.568, "formation_energy_eV_per_atom": -0.567, "structure_is_from": "the Materials Project"}, {"formula": "Y3Si5", "space_group": "P-62c", "share_of_atoms": 0.364, "formation_energy_eV_per_atom": -0.725, "structure_is_from": "our own calculations"}, {"formula": "CrSi2", "space_group": "I4/mmm", "share_of_atoms": 0.068, "formation_energy_eV_per_atom": -0.267, "structure_is_from": "the Materials Project"}], "energy_above_that_mixture_meV_per_atom": 27}, "notes_on_the_results": {"notes": ["DFT reaches this structure both by itself and after a learned potential has taken the relaxation's first steps. No distortion of lower symmetry was looked for, except any that an order of spins or orbitals brings, so the crystal may be unstable against one.", "The crystal's relaxation moved far from the starting structure.", "The formation energy is relative to hcp Y (ferromagnetic in r²SCAN, unlike the real metal; the moments lower that metal by about 40 meV per Y atom), antiferromagnetic bcc Cr and diamond Si.", "The CrSi₂ in the mixture lies 21 meV per atom below a measured form, which is in space group P6_422 (COD 1532201).", "Its electrons could fill whole bands, but these overlap the next by at least 1.11 eV."]}, "run_times": {"relaxation_and_ground_state": ["The learned potential PET-OMat, first guess at the structure, which DFT may not use (8 atoms): 9 s on 4 vCPUs (AMD EPYC).", "r²SCAN single point, 6 runs (8 atoms): from 8 s (64 k-points, spin-polarised) to 17 s (384 k-points, spin-polarised, light settings) on 4 vCPUs (AMD EPYC), summing to 71 s.", "r²SCAN single point, 9 runs (spin-polarised): from 10 s (16 atoms, 160 k-points, light settings) to 22 s (16 atoms, 192 k-points, light settings) on 16 vCPUs (AMD EPYC), summing to 2.4 min.", "r²SCAN relaxation, 5 runs (spin-polarised): from 17 s (8 atoms, 270 k-points, 6 steps) to 46 s (16 atoms, 147 k-points, 6 steps) on 16 vCPUs (AMD EPYC), summing to 2.0 min.", "r²SCAN relaxation (8 atoms, 100 k-points, spin-polarised, 7 steps): 23 s on 4 vCPUs (AMD EPYC).", "r²SCAN single point with band energies (16 atoms, 288 k-points, bands at 184 k-points, spin-polarised): 41 s on 16 vCPUs (AMD EPYC).", "Together these used 88 vCPU-minutes."]}}